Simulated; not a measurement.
{"material": "amorphous Si₆₈C₂₂O₁₀ at 2.239 g/cm³", "nominal_atomic_percent": {"C": 22.0, "O": 10.0, "Si": 68.0}, "how_its_cells_were_made": "Learned potentials (NEPs) cooled 6 melts of about 100 atoms (starting temperature 3000 to 3600 K) at 6.6 to 32 K/ps, at the stated density. Of several coolings of each, the amorphous one of lowest energy was annealed by the learned potential PET-MAD. The amorphous ones were 6 from the NEP fitted to PBEsol. VASP, in r²SCAN+rVV10 without spin, then relaxed each glass's atoms at 0 K. Springs hindered gas molecules from forming while it was hot, and O from bonding to C or H. The density is an input. So fast a quench leaves far more dangling bonds than a real film has, and the composition may really crystallise or unmix.", "cells": 6, "density": {"method": "It's an input.", "g_per_cm3": 2.24}, "pressure": {"method": "The static pressure at that density, in r²SCAN+rVV10 by our DFT code.", "known_error": "It was within 1.5 GPa of VASP's in 19 films. It depends on the quench, and isn't a prediction of a deposited film's stress.", "gpa": -6.2}, "thermal_conductivity": {"method": "Calculated by the harmonic theory of Allen and Feldman, in r²SCAN+rVV10 without spin, by our plane-wave PAW DFT code. That relaxed each cell's atoms again at its volume, to 0.003 eV/Å, and found its force constants by perturbation theory, at 500 eV and the k-point (¼, ¼, ¼). They were interpolated to 4×4×4 wavevectors, with the long-ranged forces of the Born charges. Those forces are left out in cells 1, 2, 3, 4 and 6, where the filled and empty levels at that k-point, which may be a defect's, lie within 0.5 eV, and the levels there are smeared by 0.05 eV. A mode's diffusivity sums its couplings to the others by the heat flux, and we gave that sum's delta function a Gaussian's standard deviation of 1.2 to 1.3 meV, which is four spacings of the lower half of the modes. The modes have Bose–Einstein statistics, and the structure is frozen at every temperature. Anharmonicity, the long free paths of sound waves, any electrons' heat and a film's interfaces are left out.", "known_error": "It failed its check, and can read far too low. For 17 films of silicon nitride, silicon and carbon at room temperature, it gave a median 0.7 of the measured value, and 0.4 to 1.0 for eight in ten. It told them apart no better than one constant does. Hydrogenated silicon came out at a third of the measured value, and a bulk diamond-like carbon at under a tenth. Three carbon films read 0.8 to 1.5 at room temperature, and 0.4 to 0.9 at 100 K.", "numerical_tests": "In tests on ten networks' cells, more k-points moved the value at 300 K by 1% or less, and the Born charges' forces by up to 3%. Twice the atoms raised silicon's by 11%. VASP's force constants, with our own sum, agreed within about 1% in one cell.", "cautions": ["Some of these results are doubtful; see the notes after them."], "at_300_k_w_per_m_k": 0.68, "its_standard_error_over_the_cells": 0.01, "by_cell_at_300_k_w_per_m_k": {"1": 0.677, "2": 0.653, "3": 0.7, "4": 0.718, "5": 0.666, "6": 0.668}, "thermal_diffusivity_at_300_k_mm2_per_s": 0.401, "by_temperature_w_per_m_k": {"100 K": 0.365, "150 K": 0.508, "200 K": 0.594, "250 K": 0.646, "300 K": 0.68, "400 K": 0.72, "500 K": 0.74, "600 K": 0.752}, "notes_on_the_results": {"cautions": ["In every cell, halving or doubling the Gaussian changes the value at 100 K by 11 to 16%."]}}, "minimum_thermal_conductivity": {"method": "Cahill and Pohl's formula, for comparison, with the speeds of sound from Voigt's averages of VASP's r²SCAN+rVV10 elastic constants. For those a learned potential proposed how the ions follow a strain.", "known_error": "For 17 films, the value at 300 K was a median 0.75 of the measured one, and 0.55 to 1.5 for eight in ten. It told them apart no better than one constant does.", "longitudinal_and_transverse_speeds_km_per_s": [7.63, 4.83], "at_300_k_w_per_m_k": 1.2, "at_high_temperature_w_per_m_k": 1.4}, "thermodynamics": {"method": "Our harmonic sums over the same r²SCAN+rVV10 modes of our DFT code, at constant volume.", "known_error": "They weren't checked against measurements. They leave out anharmonicity, expansion, the glass transition and the configurational entropy.", "heat_capacity_j_per_g_k": {"100 K": 0.259, "150 K": 0.435, "200 K": 0.574, "250 K": 0.679, "300 K": 0.758, "400 K": 0.863, "500 K": 0.925, "600 K": 0.964}, "vibrational_entropy_at_300_k_j_per_k_and_mole_of_atoms": 16.1, "zero_point_energy_mev_per_atom": 78.5}, "vibrations": {"method": "Our sums over the same harmonic r²SCAN+rVV10 modes and Allen–Feldman diffusivities of our DFT code, with the cells pooled. A participation ratio is 1 where all atoms share a mode's energy equally.", "known_error": "They weren't checked against measurements. In four cells of various glasses, VASP's wavenumbers agreed within about 5 cm⁻¹ (root mean square). So small a cell describes the lowest band poorly, and overstates a localised mode's participation ratio.", "columns": ["per cent of the modes", "their mean diffusivity in mm²/s", "per cent of the conductivity at 300 K", "their mean participation ratio at Γ", "per cent of the infrared intensity at Γ, by the Born charges of cell 5"], "by_wavenumber_per_cm": {"0 to 100": [2.6, 1.745, 16.0, 0.22, 0.1], "100 to 200": [15.8, 0.602, 32.0, 0.4, 1.2], "200 to 300": [18.3, 0.468, 26.8, 0.44, 3.0], "300 to 400": [18.1, 0.328, 16.7, 0.41, 5.3], "400 to 500": [14.2, 0.173, 6.0, 0.29, 4.3], "500 to 600": [7.3, 0.068, 1.0, 0.14, 4.3], "600 to 700": [7.5, 0.059, 0.7, 0.11, 17.3], "700 to 800": [7.6, 0.049, 0.5, 0.1, 24.4], "800 to 900": [4.8, 0.038, 0.2, 0.06, 21.8], "900 to 1000": [2.7, 0.026, 0.1, 0.05, 13.3], "1000 to 1100": [0.8, 0.005, 0.0, 0.02, 1.5], "1100 to 1200": [0.2, 0.001, 0.0, 0.02, 3.5]}}, "notes_on_the_results": {"remarks": ["The cells that count have small voids, as 2% of their volume lies over 2.5 Å from any atom."]}, "run_times": ["r²SCAN+rVV10 relaxation, perturbation theory and Allen–Feldman sums in our DFT code, 5 runs (100 atoms): 476 to 706 s each on 16 vCPUs (AMD EPYC).", "r²SCAN+rVV10 relaxation, perturbation theory with a field and Allen–Feldman sums in our DFT code (100 atoms): 828 s on 16 vCPUs (AMD EPYC)."]}